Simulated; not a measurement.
{"formula": "LaMgRhGe2", "space_group": "I-4m2", "property": "electric field gradients and quadrupole couplings", "method": {"name": "r²SCAN", "program": "dft", "known_error": "In our tests on 74 crystals, 83 quadrupole couplings of various elements lay typically 10% from the measured ones, and within 25% four times in five, though small ones can be far off."}, "notes": ["The gradients are for atoms at rest. Vzz is the tensor's principal value of largest size. A coupling is the size of eQVzz/h, for the isotope's tabulated quadrupole moment Q (Stone, IAEA, INDC(NDS)-0833, 2021)."], "caution": "Some of these results are doubtful; see the notes after them.", "values": {"sites": {"La": {"Vzz_1e21_V_per_m2": 1.85, "asymmetry": 0.0, "Vzz_axis": "along c", "isotope": "139La", "quadrupole_coupling_size_MHz": 9.21, "highest_NQR_line_MHz": 1.97}, "Mg": {"Vzz_1e21_V_per_m2": 0.19, "asymmetry": 0.0, "isotope": "25Mg", "quadrupole_coupling_size_MHz": 0.895, "highest_NQR_line_MHz": 0.268}, "Rh": {"Vzz_1e21_V_per_m2": 0.42, "asymmetry": 0.0}, "Ge": {"Vzz_1e21_V_per_m2": 7.71, "asymmetry": 0.78, "isotope": "73Ge", "quadrupole_coupling_size_MHz": 36.5, "highest_NQR_line_MHz": 5.78}}}, "structure": {"cell": {"a": 4.207, "c": 11.185}, "sites": [["La", "2a", 0, 0, 0], ["Mg", "2c", 0, 0.5, 0.25], ["Rh", "2d", 0, 0.5, 0.75], ["Ge", "4e", 0, 0, 0.3859]], "relaxed_in": "r²SCAN", "starting_structure": "a calculated one from the Open Quantum Materials Database"}, "ground_state": {"method": "r²SCAN", "program": "dft", "energy_above_hull_meV_per_atom": 28, "magnetic_order": "none"}, "notes_on_the_results": {"notes": ["At Mg, Rh and Ge, a coarser mesh of k-points may change the gradient by up to a quarter, or by 0.04 × 10²¹ V/m² where it is small."]}, "run_times": {"this_property": ["r²SCAN single point with electric field gradients, 2 runs (5 atoms): 20 s (1,944 k-points) and 53 s (4,000 k-points) on 4 vCPUs (AMD EPYC)."]}}